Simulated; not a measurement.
{"formula": "Ni2TaAl", "space_group": "Fm-3m", "property": "relaxed structure and ground state", "method": {"name": "vdW-DF-cx", "program": "VASP 6.6.1", "in_general": "The crystal is relaxed with density functional theory in VASP, a plane-wave PAW code, using vdW-DF-cx, a nonlocal van der Waals functional, with spin. DFT starts from a learned potential's guess (PET-MAD or PET-OMat) where that lies near the starting structure, and from the starting structure too where the guess goes far. A few collinear magnetic orders are tried wherever a moment survives, and the relaxation keeps the starting symmetry unless such an order lowers it. All this is at 0 K, for perfectly ordered crystals, without zero-point energy, spin–orbit coupling or a Hubbard U. VASP gives the energies, forces and stresses, and our own optimiser moves the atoms and the cell, with the stress corrected for the finite cutoff."}, "structure": {"cell": {"a": 5.931}, "sites": [["Ni", "8c", 0.25, 0.25, 0.25], ["Ta", "4a", 0, 0, 0], ["Al", "4b", 0.5, 0.5, 0.5]], "relaxed_in": "vdW-DF-cx", "starting_structure": "a calculated one from the Materials Project", "before_relaxation": {"space_group": "Fm-3m", "cell": {"a": 5.935}, "sites": [["Ni", "8c", 0.25, 0.25, 0.25], ["Ta", "4a", 0, 0, 0], ["Al", "4b", 0.5, 0.5, 0.5]]}}, "values": {"volume_Å3_per_atom": 13.04, "density_g_per_cm3": 10.36, "formation_energy_eV_per_atom": -0.468, "band_gap_eV": 0.0, "magnetic_order": "none"}, "notes_on_the_results": {"notes": ["Relaxed Ni₂TaAl: space group Fm-3m, 4 atoms in the primitive cell, 13.04 Å³ per atom, 10.36 g/cm³", "Neighbours: Ni has 4 Al at 2.57 Å, 4 Ta at 2.57 Å and 6 Ni at 2.97 Å. Ta has 8 Ni at 2.57 Å and 6 Al at 2.97 Å. Al has 8 Ni at 2.57 Å and 6 Ta at 2.97 Å.", "Formation energy: −0.468 eV per atom, from ferromagnetic fcc Ni (space group Fm-3m), bcc Ta (space group Im-3m) and fcc Al (space group Fm-3m).", "Magnetism: no moments. No lower state came from starting with parallel spins.", "Band gap (vdW-DF-cx): none, so it is a metal. The density of states at the Fermi level, averaged over about 0.1 eV, is 0.54 per eV per atom."]}, "run_times": {"this_calculation": ["VASP, vdW-DF-cx single point, 4 runs (4 atoms, light settings): from 24 s (432 k-points) to 2.6 min (432 k-points, spin-polarised) on 16 vCPUs, summing to 4.1 min.", "The learned potential PET-OMat, finite-difference Hessian to precondition DFT's relaxation, 2 runs (4 atoms): 8 to 9 s each on 4 vCPUs (Intel Xeon).", "VASP, vdW-DF-cx relaxation, 2 runs (4 atoms): 70 s (7×7×7 k-mesh, 3 steps) and 3.2 min (13×13×13 k-mesh, 6 steps) on 16 vCPUs (Intel Xeon).", "VASP, vdW-DF-cx single point with band energies (4 atoms, 1,024 k-points, bands at 83 k-points): 58 s on 16 vCPUs (AMD EPYC).", "Together these used 2.6 vCPU-hours."]}}